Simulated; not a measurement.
{"formula": "Na2CoS2", "space_group": "Ibam", "property": "magnetic ground state among collinear orders", "method": {"name": "r²SCAN", "program": "dft", "known_error": "On insulators without a U in our tests, it told rightly whether a magnet has a net moment or is an antiferromagnet in 124 of 135, missed measured ordered moments by 0.4 μB on average, and gave an order to 9 of 22 that really have none. Its competing phases and elements may have used one too. Put on one zero, their energies agreed within 0.13 meV per atom in nine of ten, but about one magnetic run in fifty ended in another state."}, "notes": ["The moments are spins alone, and a site's is that within a sphere whose radius is about 0.4 of its atom's shortest bond."], "caution": "Some of these results are doubtful; see the notes after them.", "values": {"magnetic_order": "antiferromagnetic", "kind_of_order_is_decided_in_this_method": true, "net_moment_μB_per_formula_unit": 0.0, "site_moments_μB": {"Co": [2.18, -2.18]}, "list_of_orders": [{"order": "the ground state's order (spins opposed in all of the Co–Co pairs at 2.83 Å, none at 6.42 Å and all at 6.45 Å)", "energy_meV_per_magnetic_atom": -113}, {"order": "spins opposed in all of the Co–Co pairs at 2.83 Å, all at 6.42 Å and half at 6.45 Å", "energy_meV_per_magnetic_atom": -111}, {"order": "spins opposed in all of the Co–Co pairs at 2.83 Å, none at 6.42 Å and none at 6.45 Å", "energy_meV_per_magnetic_atom": -108}, {"order": "spins opposed in half of the Co–Co pairs at 2.83 Å, none at 6.42 Å and half at 6.45 Å", "energy_meV_per_magnetic_atom": -59}, {"order": "parallel spins", "energy_meV_per_magnetic_atom": 0}]}, "structure": {"cell": {"a": 6.284, "b": 11.207, "c": 5.743}, "sites": [["Na", "8j", 0.1557, 0.3563, 0], ["Co", "4a", 0, 0, 0.25], ["S", "8j", 0.2079, 0.1096, 0]], "relaxed_in": "r²SCAN", "starting_structure": "a calculated one from the Materials Project"}, "ground_state": {"method": "r²SCAN", "program": "dft", "energy_above_hull_meV_per_atom": 1}, "notes_on_the_results": {"notes": ["By their coarse meshes of k-points, the list's energies can be several meV off.", "Spins are opposed in all of the Co–Co pairs at 2.87 Å. The spins form alternating (011) layers, 2.6 Å apart.", "This is the lowest state found from nine collinear starts. The list's distances and energies, per Co, are from rougher runs with fewer k-points, on the structure relaxed from parallel spins. With the two compared states relaxed and with the full k-points, this state lies 125 meV per Co below parallel spins. The list leaves out further states, from −57 up.", "Without a U, the gap in r²SCAN of a compound with moments on an open d shell can be several times too narrow."]}}